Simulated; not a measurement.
{"formula": "CsLaZnSe3", "space_group": "Cmcm", "property": "Bader charges", "method": {"name": "r²SCAN+rVV10, with Bader's analysis of the density", "program": "our DFT code", "known_error": "In our tests on over 100 crystals, our DFT code's and VASP's mean charges of an element differed by 0.01 e in the median, and by about 0.3 e at most, in perchlorates, where our DFT code's match a calculation with all the electrons."}, "notes": ["A Bader charge is not an oxidation state: in a salt it's usually smaller, and in an alloy it also counts how the atoms share the space.", "Our own script averages the atoms' charges, and gives any maximum of the density on a bond between two like atoms of a non-metal or metalloid to those atoms.", "The remaining notes are on the crystal's structure and ground state.", "The gap in r²SCAN+rVV10 is typically 20 to 30% too narrow, by our tests."], "structure": {"cell": {"a": 4.309, "b": 15.659, "c": 11.445}, "sites": [["Cs", "4c", 0, 0.2603, 0.25], ["La", "4a", 0, 0, 0], ["Zn", "4c", 0, 0.5414, 0.25], ["Se", "4c", 0, 0.9464, 0.25], ["Se", "8f", 0, 0.377, 0.5695]], "relaxed_in": "r²SCAN+rVV10", "starting_structure": "a calculated one from the Open Quantum Materials Database"}, "values": {"mean_charges_e": {"Cs": 0.81, "La": 1.85, "Zn": 0.72, "Se": -1.13}, "mean_basin_volumes_Å3": {"Cs": 38.8, "La": 21.6, "Zn": 15.0, "Se": 39.2}}, "ground_state": {"method": "r²SCAN+rVV10", "program": "our DFT code", "energy_above_hull_meV_per_atom": 0, "magnetic_order": "none"}, "run_times": {"this_property": ["Our DFT code, r²SCAN+rVV10 single point with Bader charges (12 atoms, 120 k-points): 70 s on 4 vCPUs (Intel Xeon)."]}}